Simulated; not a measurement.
{"formula": "RbCaAlTe3", "space_group": "Cmcm", "property": "spin–orbit splittings at the band edges", "method": {"name": "r²SCAN with spin–orbit coupling", "program": "dft", "known_error": "In our tests on 11 semiconductors with no atom heavier than tellurium, r²SCAN's split-off energies were typically 5% under the measured ones (in Carrier and Wei, arXiv:cond-mat/0403409), while its gaps are usually too narrow, and its spin splittings have had only one test against measurement (Sakano et al., arXiv:1205.3005)."}, "notes": ["The bands, and so the gap, were made self-consistent with spin–orbit coupling, with no atom moved.", "The crystal has an inversion, which with time reversal keeps every level twofold, so no band's spins are split.", "The remaining notes are on the crystal's structure and ground state.", "The gap in r²SCAN+rVV10 is typically 20 to 30% too narrow, by our tests.", "With spin–orbit coupling a gap in r²SCAN+rVV10 is usually too narrow, so it needn't be nearer the real one than the gap without."], "values": {"r²SCAN_gap_without_the_coupling_eV": 1.65, "r²SCAN_gap_with_the_coupling_eV": 1.51, "valence_top_at": "Γ", "conduction_bottom_at": "Γ", "valence_spin_splitting_meV": 0, "valence_spin_splitting_coefficient_α_eV_Å": 0, "conduction_spin_splitting_meV": 0, "conduction_spin_splitting_coefficient_α_eV_Å": 0}, "structure": {"cell": {"a": 4.391, "b": 16.089, "c": 12.057}, "sites": [["Rb", "4c", 0, 0.2575, 0.25], ["Ca", "4a", 0, 0, 0], ["Al", "4c", 0, 0.5457, 0.25], ["Te", "4c", 0, 0.9416, 0.25], ["Te", "8f", 0, 0.3689, 0.5693]], "relaxed_in": "r²SCAN+rVV10", "starting_structure": "a calculated one from the Open Quantum Materials Database"}, "ground_state": {"method": "r²SCAN+rVV10", "program": "dft", "energy_above_hull_meV_per_atom": 32, "magnetic_order": "none"}, "notes_on_the_results": {"notes": ["Without the coupling, neither edge is a threefold level that lies clear of the other bands, so no split-off energy is given."]}, "run_times": {"this_property": ["r²SCAN single point, 2 runs (12 atoms): 17 s (24 k-points) and 27 s (120 k-points) on 4 vCPUs (Intel Xeon).", "r²SCAN single point with band energies (12 atoms, 24 k-points, bands at 49 k-points): 15 s on 16 vCPUs (Intel Xeon).", "r²SCAN single point with band energies (12 atoms, 24 k-points, bands at 4 k-points): 19 s on 4 vCPUs (Intel Xeon).", "r²SCAN+SOC single point with band energies (12 atoms, 24 k-points, with a search for the band edges over many further k-points): 74 s on 16 vCPUs (Intel Xeon).", "Together these used 28 vCPU-minutes."]}}